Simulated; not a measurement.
{"formula": "ZrO2", "space_group": "P4_2/nmc", "property": "point defect", "of": {"defect": "interstitial Cu"}, "method": {"name": "DD-RSH-CAM supercell at one k-point, with the atoms relaxed from where r²SCAN left them after a search in PBEsol, and corrected for its size, with r²SCAN's changes of energy in a larger supercell of 144 atoms", "program": "VASP 6.6.1, with our DFT code for the band gap and the permittivities, and pydefect 0.10.1 for the correction", "known_error": "Only four levels of V to Ni in semiconductors were checked, which were 0.5 eV from measured ones on average and up to 1.2; those tests had no larger supercell and no relaxation in the hybrid. This method failed a later check on impurities of many sorts, though it would have passed without the cases in Ge. It missed 6 of 24 measured levels, and we allowed at most a fifth. With each missed one put at a band edge, it was off by 19% of the gap on average, and a guess of mid-gap by 28%. That leaves out 82 more, which it hadn't settled or hadn't been run for. Of the 17 in hosts other than Ge it missed 3, and was off by 14%, against that guess's 25%."}, "notes": ["Charges from +3 to −1 were calculated, in a supercell of 60 atoms whose images lie 9.6 Å apart. There, at one mean-value k-point, away from Γ, VASP relaxed twelve defect structures with PBEsol, and then, with r²SCAN, the best at each charge that the defect held. A relaxation stops, often at its first step in the second functional, once it is predicted to gain under 4 meV more in the first or 8 meV in the second, and that gain is counted. One that runs out of steps may have up to 50 meV left. The size correction (after Kumagai and Oba) uses a static permittivity of 18 to 75 by axis.", "Where Cu has a partly filled d or f shell, its levels are less sure, since its starting structures and spins come from semilocal functionals, and a hybrid too can misplace such a shell.", "No charge more positive than +3 was calculated, though it may reach one, so a level may be missing. Each charge's spin was chosen at a k-point that splits degenerate levels, and in PBEsol unless another came close there, so a higher one may be the true one. Only its likeliest places were calculated, so a lower one may have been missed. Only the nearest neighbours are listed, so longer bonds may be left out.", "The remaining notes are on the crystal's structure and ground state.", "The gap in r²SCAN is typically 20 to 30% too narrow, by our tests."], "caution": "Some of these results are doubtful; see the notes after them.", "structure": {"origin_choice": 2, "cell": {"a": 3.601, "c": 5.228}, "sites": [["Zr", "2a", 0.75, 0.25, 0.75], ["O", "4d", 0.25, 0.25, 0.0532]], "relaxed_in": "r²SCAN", "starting_structure": "a calculated one from the Materials Project"}, "values": {"host_band_gap_eV": 6.66, "stable_charges": [3, 2, 1, -1], "further_charges_may_be_stable": true, "transition_levels": [{"charges": "+3/+2", "above_valence_band_eV": 0.91, "below_conduction_band_eV": 5.75}, {"charges": "+2/+1", "above_valence_band_eV": 3.61, "below_conduction_band_eV": 3.05}, {"charges": "+1/-1", "above_valence_band_eV": 5.81, "below_conduction_band_eV": 0.85}], "capture_of_a_carrier": {"charge_before": 1, "captures": "hole", "zero_phonon_line_eV": 3.61, "relaxation_energy_eV": 1.47, "mean_phonon_energy_meV": 54, "huang_rhys_factor": 27.0, "classical_barrier_to_nonradiative_capture_eV": 0.78, "emission_peak_if_radiative_eV": 2.14, "emission_width_at_300_K_eV": 0.75}}, "ground_state": {"method": "r²SCAN", "program": "our DFT code", "energy_above_hull_meV_per_atom": 27, "magnetic_order": "none"}, "notes_on_the_results": {"notes": ["VASP then relaxed the perfect cell and five of the defect's structures in DD-RSH-CAM, on the same lattice. The perfect cell's atoms moved by up to 0.02 Å, which gained 0.04 eV, and the defect's structures were given the same moves beforehand. The valence-band top is the perfect cell's highest level, moved by r²SCAN's step from its k-point to the true top. The gap of 6.66 eV is DD-RSH-CAM's by our DFT code on r²SCAN's structure, plus the 0.04 eV by which relaxing widened it at the cell's k-point. DD-RSH-CAM's share of exact exchange falls from 100% at short range to 20% at long range, which is the inverse of the crystal's electronic permittivity, and is half way between at 0.3 Å. Where a band edge is made of d levels whose shell isn't full, DD-RSH-CAM's gap can be far too wide: by 1 to 3 eV in the monoxides from MnO to NiO (Liu et al., 2020, J. Phys.: Condens. Matter 32, 015502). In our tests it is 0.7 eV too wide in TiO₂, whose shell is empty, and in LiCoO₂, whose cobalt has no moment, it is 6.5 eV where HSE06 gives 4.2.", "With r²SCAN, VASP also relaxed the states that are stable or nearly so in a larger supercell, of 144 atoms whose images lie 12.7 Å apart, and corrected them likewise. That changed their energies by −0.37 eV at +3, −0.23 eV at +2, −0.06 eV at +1, −0.04 eV at 0 and −0.08 eV at −1. DD-RSH-CAM wasn't run in that cell, and its energies at those charges are given the same changes. A still larger cell might move a level by up to as much again, either way.", "As the Fermi level rises through the gap, the defect's charge goes from +3 to +2, then +1, then −1. (+3/+2) lies 0.91 eV above the valence-band top and 5.75 eV below the conduction-band bottom. (+2/+1) lies 3.61 eV above the valence-band top and 3.05 eV below the conduction-band bottom. (+1/−1) lies 5.81 eV above the valence-band top and 0.85 eV below the conduction-band bottom. It takes more than one electron at once (negative U), and there the charge 0 lies 0.37 eV higher.", "Counting from the valence-band top, the study from r²SCAN's energies, in HSE06's gap of 5.7 eV, has (+3/+2) at 1.46 eV; (+2/+1) at 2.23 eV; (+1/−1) at 5.02 eV. That puts (+3/+2) 4.25 eV, (+2/+1) 3.47 eV and (+1/−1) 0.68 eV below HSE06's conduction-band bottom.", "At a charge of +1, it has 8 O at 2.10 to 2.43 Å. At a charge of +2, with one unpaired electron and 77% of the atoms' spin on one Cu, it has 6 O at 1.95 to 2.31 Å. At a charge of −1, it has 4 O at 2.04 to 2.42 Å. At a charge of +3, it has 4 O at 1.80 to 1.84 Å.", "The defect's own relaxation in DD-RSH-CAM gained 0.10 eV at +3, 0.07 eV at +2, 0.04 eV at +1, 0.07 eV at 0 and 0.07 eV at −1.", "At a charge of +1 the defect can capture a hole from the valence-band top, which frees 3.61 eV. The atoms then move, by 5.9 amu^½ Å in mass-weighted distance, and give 1.47 eV to phonons, so the emission peaks at 2.14 eV. Of that relaxation, 0.41 eV is the correction for the cell's size, mostly for the ions' polarisation beyond it. The motion and its forces are only those within the cell. By the forces that set off that motion, the phonons' mean energy is 54 meV, and so the Huang–Rhys factor is 27. That makes the band 0.67 eV wide at half its height in the cold, and 0.75 eV at 300 K. The two states' parabolas cross 0.78 eV up, which is the classical barrier to capture without light. Any error in DD-RSH-CAM's gap passes into these energies. Stiff modes rule the phonons' mean energy, so the Huang–Rhys factor is a lower bound. This isn't the light of a transition within Cu's own d or f shells, which wasn't calculated. This hybrid's light wasn't checked against measurement.", "The functionals r²SCAN, HSE06 and DD-RSH-CAM agree that this defect can turn positive (a donor level) or negative (an acceptor level), and that it is stable at a charge of +3, +2, +1 and −1. A level counts here however deep it is, and needn't dope the crystal. Further charges may be stable in each. Of the levels that can be compared, (+2/+1) differs most: r²SCAN, HSE06 and DD-RSH-CAM put it 39%, 40% and 54% of the way up their gaps, and differ by 15% of the gap. These results aren't independent: each hybrid starts from r²SCAN's structures and spins and tries no other charge, and r²SCAN takes HSE06's band edges.", "Across a series of dopants between the atoms in this crystal, r²SCAN, HSE06 and DD-RSH-CAM mostly agree on the trend of the levels that all three give as values. Among 11 dopants, 33 pairs of those levels have the same charges and lie at least 5% of the gap apart in some functional, and all three put 28 of these pairs in the same order. That leaves out any level that one of them doesn't settle, on which they may agree less. On whether a dopant can turn positive, negative, both or neither anywhere in the gap, they agree for 10 of the 11 whose stable charges all three give.", "The remaining notes are on the crystal's structure and ground state.", "The crystal lies 27 meV per atom above another structure of this formula, a measured one (COD 2300296) in space group P2_1/c."]}, "run_times": {"this_property": ["Our DFT code, r²SCAN DFPT permittivity and Born charges with their ground state (6 atoms, 150 k-points, further k-points of its own for the field's response): 7 s on 4 vCPUs (AMD EPYC).", "Our DFT code, RPA@r²SCAN dielectric matrix at one q-point with its ground state (6 atoms, 8 k-points, 609 empty bands, 150 eV screening cutoff): 5 s on 4 vCPUs (AMD EPYC).", "Our DFT code, DD-RSH-CAM single point (6 atoms, 72 k-points): 10 s on 16 vCPUs (AMD EPYC).", "Our DFT code, DD-RSH-CAM's screened stand-in single point with band energies (6 atoms, 72 k-points, bands at 4 k-points): 15 s on 16 vCPUs (AMD EPYC).", "Our DFT code, r²SCAN single point (6 atoms, 150 k-points): 6 s on 4 vCPUs (Intel Xeon).", "Our DFT code, HSE06 single point with band energies (6 atoms, 72 k-points, bands at 4 k-points): 11 s on 16 vCPUs (AMD EPYC).", "Our DFT code, r²SCAN single point with band energies (6 atoms, 256 k-points, bands at 4 k-points): 9 s on 4 vCPUs (Intel Xeon).", "Our DFT code, r²SCAN DFPT Γ-point phonons, permittivity and Born charges with their ground state (6 atoms, 150 k-points, further k-points of its own for the field's response): 19 s on 4 vCPUs (AMD EPYC).", "pydefect, finite-size charge corrections, 24 runs: 2 to 3 s each on 4 vCPUs, summing to 55 s.", "Its runs, timed or not, include those on the perfect crystal, and the semilocal search for the defect's structures."]}}